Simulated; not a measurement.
{"formula": "HfCuGa", "space_group": "P6_3/mmc", "property": "surface energy and work function", "of": {"face": "(1 0 -1 2)", "termination": "CuGa, with 2 Hf at 0.40 Å beneath it as cut"}, "method": {"name": "r²SCAN on a slab", "program": "dft", "known_error": "In our r²SCAN tests, work functions were 0.2 eV too low on average and up to 0.7 (37 faces of 16 crystals), and five elements' mean surface energies within 21% of measurement; compounds' are untested."}, "notes": ["The surface stress is rough: in our test on one face of a metal, it went from 0.8 to 1.9 N/m with the mesh and the thickness.", "The cut breaks 14.9 Cu–Ga (2.42 to 3.15 Å), 14.9 Hf–Cu (2.89 Å), 14.9 Hf–Ga (2.89 Å) and 5.0 Hf–Hf (3.15 Å) bonds per nm², for the two new faces together.", "The slab is bare and stoichiometric. A learned potential (PET-OMat) chose its cut and starting positions, from which r²SCAN relaxed it, with its middle held. A reconstruction may have been missed, and no other thickness was tried.", "The values leave out spin–orbit coupling.", "The remaining notes are on the crystal's structure and ground state.", "A real form can lie above another if it is made at high pressure or temperature. DFT can also misrank two forms, as r²SCAN puts rutile above anatase, and hcp Co above bcc."], "caution": "Some of these results are doubtful; see the notes after them.", "structure": {"cell": {"a": 4.194, "c": 6.29}, "sites": [["Hf", "2a", 0, 0, 0], ["Cu", "2c", "1/3", "2/3", 0.25], ["Ga", "2d", "1/3", "2/3", 0.75]], "relaxed_in": "r²SCAN", "starting_structure": "a calculated one from the Materials Project", "slab": {"atoms": 30, "thickness_A": 11.9, "surface_cell": {"a": 4.19, "b": 9.61, "gamma": 90.0}}}, "values": {"surface_energy_J_per_m2": 1.68, "work_function_eV": 4.09, "tensile_surface_stress_averaged_over_directions_N_per_m": 1.4, "outer_atoms_move_out_from_slab_middle_A": {"Cu": -0.37, "Ga": -0.14}}, "ground_state": {"method": "r²SCAN", "program": "dft", "energy_above_hull_meV_per_atom": 44, "magnetic_order": "none"}, "notes_on_the_results": {"notes": ["Relaxed in a learned potential, the crystal itself gains a little by distorting, which may have lowered this surface energy by up to 0.11 J/m².", "The remaining notes are on the crystal's structure and ground state.", "The crystal lies 44 meV per atom above another structure of this formula, one from Alexandria in space group P6_3mc."]}, "run_times": {"this_property": ["The learned potential PET-OMat, first guess at the structure, which DFT may not use (6 atoms): 6 s on 4 vCPUs (Intel Xeon).", "The learned potential PET-OMat, screening and relaxations of candidate slabs, 3 runs (at most 112 atoms): from 27 s (1 face) to 4.5 min (13 faces) on 16 vCPUs (AMD EPYC), summing to 6.0 min.", "r²SCAN relaxation in a fixed cell, 2 runs (cell with vacuum): 39 s (12 atoms, 81 k-points, 5 steps) and 1.9 min (30 atoms, 36 k-points, 6 steps) on 4 vCPUs (Intel Xeon 6975P-C).", "r²SCAN single point (30 atoms, 78 k-points, cell with vacuum): 63 s on 16 vCPUs (Intel Xeon).", "r²SCAN single point, 3 runs: from 9 s (6 atoms, 1,859 k-points) to 46 s (6 atoms, 2,184 k-points) on 4 vCPUs, summing to 85 s.", "r²SCAN relaxation in a fixed cell, 2 runs (24 atoms, cell with vacuum): 37 s (54 k-points, 4 steps) and 43 s (45 k-points, 5 steps) on 16 vCPUs (AMD EPYC).", "r²SCAN single point, 3 runs: from 34 s (12 atoms, 1,144 k-points) to 39 s (24 atoms, 117 k-points, cell with vacuum) on 16 vCPUs (AMD EPYC), summing to 1.8 min.", "r²SCAN single point (6 atoms, 2,106 k-points): 44 s on 4 vCPUs (AMD EPYC).", "Together these used 3.0 vCPU-hours.", "These runs were for 4 cuts of its faces together."]}}